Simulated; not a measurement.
{"formula": "BaHf2O5", "space_group": "C2/m", "property": "point defect", "of": {"defect": "K on Ba's site", "site": ["Ba", "2a", 0, 0, 0]}, "method": {"name": "DD-RSH-CAM supercell at one k-point, with the atoms held where r²SCAN left them after a search in PBEsol, and corrected for its size", "program": "VASP 6.6.1, with our DFT code for the band gap and the permittivities, and pydefect 0.10.1 for the correction", "known_error": "Four deep acceptors' levels were 0.4 to 1.2 eV deeper than measured."}, "notes": ["Charges from +1 to −1 were calculated, in a supercell of 72 atoms whose images lie 9.8 Å apart. There, at one mean-value k-point, away from Γ, VASP relaxed eleven defect structures with PBEsol, and then, with r²SCAN, the best at each charge that the defect held. A relaxation stops, often at its first step in the second functional, once it is predicted to gain under 4 meV more in the first or 8 meV in the second, and that gain is counted. One that runs out of steps may have up to 50 meV left. The size correction (after Kumagai and Oba) uses a static permittivity of 19 to 35 by axis. Of two sites it is on the one that is lowest at a charge of −1, by 0.08 eV in PBEsol. Its other charges were started only there, and on another site its levels may differ.", "VASP then ran DD-RSH-CAM on three of the defect's structures and on the perfect cell, with the atoms held. Those are the states that were stable in r²SCAN or might become so, and the hybrid hasn't tested any other charge. The valence-band top is the perfect cell's highest level, moved by r²SCAN's step from its k-point to the true top, and the gap of 6.5 eV is DD-RSH-CAM's by our DFT code. These values leave out spin–orbit coupling, which hardly changes the ground state's gap. DD-RSH-CAM's share of exact exchange falls from 100% at short range to 25% at long range, which is the inverse of the crystal's electronic permittivity, and is half way between at 0.3 Å. Where a band edge is made of d levels whose shell isn't full, DD-RSH-CAM's gap can be far too wide: by 1 to 3 eV in the monoxides from MnO to NiO (Liu et al., 2020, J. Phys.: Condens. Matter 32, 015502). In our tests it is 0.7 eV too wide in TiO₂, whose shell is empty, and in LiCoO₂, whose cobalt has no moment, it is 6.5 eV where HSE06 gives 4.2.", "This K has no valence electron left to give once the defect's charge is −1, so at +1 the further holes are on the host's atoms. Only the nearest neighbours are listed, so longer bonds may be left out.", "The remaining notes are on the crystal's structure and ground state.", "The gap in r²SCAN is typically 20 to 30% too narrow, by our tests."], "caution": "Some of these results are doubtful; see the notes after them.", "values": {"host_band_gap_eV": 6.5, "stable_charges": [1, 0, -1], "further_charges_may_be_stable": true, "transition_levels": [{"charges": "+1/0", "above_valence_band_eV": 1.24, "below_conduction_band_eV": 5.26}, {"charges": "0/-1", "above_valence_band_eV": 1.94, "below_conduction_band_eV": 4.56}]}, "structure": {"cell": {"a": 18.239, "b": 4.098, "c": 9.808, "beta": 102.3}, "sites": [["Ba", "2a", 0, 0, 0], ["Ba", "4i", 0.1484, 0, 0.4995], ["Hf", "4i", 0.2919, 0, 0.1292], ["Hf", "4i", 0.3421, 0, 0.8177], ["Hf", "4i", 0.462, 0, 0.2918], ["O", "2d", 0, 0.5, 0.5], ["O", "4i", 0.0379, 0, 0.7226], ["O", "4i", 0.1765, 0, 0.1612], ["O", "4i", 0.2371, 0, 0.8993], ["O", "4i", 0.297, 0, 0.6213], ["O", "4i", 0.3501, 0, 0.3193], ["O", "4i", 0.3872, 0, 0.0605], ["O", "4i", 0.4489, 0, 0.8077]], "relaxed_in": "r²SCAN", "starting_structure": "a guess, made by putting other elements into another crystal's structure, and relaxing or resizing it with learned potentials"}, "ground_state": {"method": "r²SCAN", "program": "our DFT code", "energy_above_hull_meV_per_atom": 93, "magnetic_order": "none"}, "notes_on_the_results": {"notes": ["As the Fermi level rises through the gap, the defect's charge goes from +1 to 0, then −1. (+1/0) lies 1.24 eV above the valence-band top and 5.26 eV below the conduction-band bottom. (0/−1) lies 1.94 eV above the valence-band top and 4.56 eV below the conduction-band bottom.", "Counting from the valence-band top, the study from r²SCAN's energies, in HSE06's gap of 5.1 eV, has (0/−1) at 1.01 eV. That puts (0/−1) 4.10 eV below HSE06's conduction-band bottom. That study's energy at a charge of 0 isn't plain r²SCAN's, whose self-interaction tends to spread a carrier. The trapped hole's energy is taken from its orbital, as calculated in the same structure without that carrier.", "At a charge of −1, it has 12 O at 2.88 to 3.30 Å, where Ba had 12 O at 2.81 to 3.27 Å. At a charge of 0, with one unpaired electron and 79% of the atoms' spin on one O, it has 12 O at 2.85 to 3.33 Å, where Ba had 12 O at 2.81 to 3.27 Å. At a charge of +1, it has 11 O at 2.72 to 3.32 Å, where Ba had 12 O at 2.81 to 3.27 Å (of which 1 O is now 3.32 Å away), and one O atom has moved 1.3 Å off its site, and two O have formed a bond of 1.53 Å.", "At a charge of +1, DD-RSH-CAM leaves a force of 1.6 eV/Å, net of any in the perfect cell, on an atom, so that state might gain up to some tenths of an eV by relaxing. With self-interaction taken out, the study in r²SCAN traps a hole 1.01 eV from the valence-band top, at a charge of 0. Methods can differ by half an eV or more on such a carrier, even on one structure.", "No starting structure put a second hole into the first one's distortion, so a state with two may lie lower than any here, which would deepen its level or add one.", "In the study in r²SCAN, the last hole at a charge of +1 is bound hardly more deeply, if at all, than one that traps itself in the perfect crystal, which gains 0.78 eV with its self-interaction avoided. So it may belong or pass to the host, and that charge may not be stable."]}, "run_times": {"this_property": ["Our DFT code, r²SCAN DFPT permittivity and Born charges with their ground state (24 atoms, 24 k-points, further k-points of its own for the field's response): 41 s on 16 vCPUs (AMD EPYC).", "Our DFT code, RPA@r²SCAN dielectric matrix at one q-point with its ground state (24 atoms, 3 k-points, 1,494 empty bands, 150 eV screening cutoff): 66 s on 16 vCPUs (AMD EPYC).", "Our DFT code, DD-RSH-CAM single point (24 atoms, 25 k-points): 3.0 min on 16 vCPUs (AMD EPYC).", "Our DFT code, DD-RSH-CAM's screened stand-in single point with band energies (24 atoms, 25 k-points, bands at 2 k-points): 4.5 min on 16 vCPUs (AMD EPYC).", "Our DFT code, r²SCAN single point (24 atoms, 24 k-points): 13 s on 4 vCPUs (AMD EPYC).", "Our DFT code, HSE06 single point with band energies (24 atoms, 25 k-points, bands at 2 k-points): 3.7 min on 16 vCPUs (Intel Xeon).", "Our DFT code, r²SCAN single point with band energies (24 atoms, 60 k-points, bands at 4 k-points): 11 s on 16 vCPUs (AMD EPYC).", "Our DFT code, r²SCAN DFPT Γ-point phonons, permittivity and Born charges with their ground state (24 atoms, 24 k-points, further k-points of its own for the field's response): 95 s on 16 vCPUs (AMD EPYC).", "pydefect, finite-size charge corrections, 21 runs: 2 to 4 s each on 4 vCPUs (AMD EPYC), summing to 63 s.", "Its runs, timed or not, include those on the perfect crystal, and the semilocal search for the defect's structures."]}}